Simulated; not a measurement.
{"material": "amorphous Sb₅₉Se₄₁", "nominal_atomic_percent": {"Sb": 59.0, "Se": 41.0}, "how_its_cells_were_made": "A learned potential (a NEP) cooled 6 melts of about 100 atoms (starting temperature 1200 K) at 0.7 to 6.3 K/ps, under 0.3 GPa, and another, PET-MAD, annealed them. VASP, in r²SCAN+rVV10 without spin, then relaxed each glass's atoms and volume at 0 K. The melts were cooled under a load, which was chosen to bring six trial glasses near their measured densities. So fast a quench leaves more disorder than a real glass has, and the composition may really crystallise or unmix.", "cells": 6, "density": {"method": "The volume that VASP's r²SCAN+rVV10 gave after the learned potential's quench.", "known_error": "It was about 4% under the measured density in 32 chalcogenide glasses and films.", "g_per_cm3": 5.55}, "thermal_conductivity": {"method": "Calculated by the harmonic theory of Allen and Feldman, in r²SCAN+rVV10 without spin, by our plane-wave PAW DFT code. That relaxed each cell's atoms again at its volume, to 0.003 eV/Å, and found its force constants by perturbation theory, at 300 eV and Γ. They were interpolated to 4×4×4 wavevectors, with the long-ranged forces of the Born charges. Those forces are left out in cells 2, 3, 4, 5 and 6, where the filled and empty levels at that k-point, which may be a defect's, lie within 0.5 eV, and the levels there are smeared by 0.05 eV. A mode's diffusivity sums its couplings to the others by the heat flux, and we gave that sum's delta function a Gaussian's standard deviation of 0.31 to 0.32 meV, which is four spacings of the lower half of the modes. The modes have Bose–Einstein statistics, and the structure is frozen at every temperature. Anharmonicity, the long free paths of sound waves, any electrons' heat and a film's interfaces are left out.", "known_error": "It usually reads low, and it failed its check on changes. For about 35 chalcogenide glasses and films at room temperature, it gave a median of about 0.75 of the measured value, and 0.6 to 1.15 for eight in ten. Most bulk selenides read about 0.7, as did Ge₂Sb₂Te₅, the best-measured film, while one laboratory's films and two Te-rich glasses mostly read high. It followed the changes among bulk Ge–Ga–Se glasses, but among like tellurides it did worse than assuming none. Other temperatures are unchecked, and many such glasses soften or crystallise below 600 K.", "numerical_tests": "In tests on about ten chalcogenide cells, another k-point moved the value at 300 K by up to 4%, and the recommended 500 eV by about 1% at most. Leaving out the Born charges' forces lowered it by 2 to 6%. VASP's force constants, with our own sum, gave 7% more in one cell. Twice the atoms moved GeSe₂'s by −1 ± 3%.", "cautions": ["Some of these results are doubtful; see the notes after them."], "at_300_k_w_per_m_k": 0.16, "its_standard_error_over_the_cells": 0.005, "by_cell_at_300_k_w_per_m_k": {"1": 0.154, "2": 0.171, "3": 0.17, "4": 0.154, "5": 0.171, "6": 0.141}, "thermal_diffusivity_at_300_k_mm2_per_s": 0.124, "by_temperature_w_per_m_k": {"100 K": 0.148, "150 K": 0.155, "200 K": 0.158, "250 K": 0.159, "300 K": 0.16, "400 K": 0.161, "500 K": 0.161, "600 K": 0.162}, "notes_on_the_results": {"cautions": ["In cells 3 and 5, some interpolated modes away from Γ are imaginary, and are left out."]}}, "minimum_thermal_conductivity": {"method": "Cahill and Pohl's formula, for comparison, with the speeds of sound from Voigt's averages of VASP's r²SCAN+rVV10 elastic constants. For those a learned potential proposed how the ions follow a strain.", "known_error": "It reads high. For about 35 chalcogenides, the value at 300 K was a median 1.3 times the measured one, and 1.1 to 2.1 for eight in ten. Such cells' Young's moduli average about 14% under the measured ones, so the speeds are probably a little low.", "longitudinal_and_transverse_speeds_km_per_s": [2.33, 1.25], "at_300_k_w_per_m_k": 0.27, "at_high_temperature_w_per_m_k": 0.27}, "thermodynamics": {"method": "Our harmonic sums over the same r²SCAN+rVV10 modes of our DFT code, at constant volume.", "known_error": "They weren't checked against measurements. They leave out anharmonicity, expansion, the glass transition and the configurational entropy.", "heat_capacity_j_per_g_k": {"100 K": 0.19, "150 K": 0.214, "200 K": 0.224, "250 K": 0.229, "300 K": 0.232, "400 K": 0.235, "500 K": 0.237, "600 K": 0.238}, "vibrational_entropy_at_300_k_j_per_k_and_mole_of_atoms": 46.5, "zero_point_energy_mev_per_atom": 20.3}, "vibrations": {"method": "Our sums over the same harmonic r²SCAN+rVV10 modes and Allen–Feldman diffusivities of our DFT code, with the cells pooled. A participation ratio is 1 where all atoms share a mode's energy equally.", "known_error": "They weren't checked against measurements. In four cells of various glasses, VASP's wavenumbers agreed within about 5 cm⁻¹ (root mean square). So small a cell describes the lowest band poorly, and overstates a localised mode's participation ratio.", "columns": ["per cent of the modes", "their mean diffusivity in mm²/s", "per cent of the conductivity at 300 K", "their mean participation ratio at Γ", "per cent of the infrared intensity at Γ, by the Born charges of cell 1"], "by_wavenumber_per_cm": {"0 to 20": [2.8, 0.524, 12.4, 0.43, 0.5], "20 to 40": [10.7, 0.282, 24.9, 0.51, 3.5], "40 to 60": [14.2, 0.198, 23.2, 0.51, 5.8], "60 to 80": [13.7, 0.148, 16.7, 0.47, 5.9], "80 to 100": [10.5, 0.102, 8.8, 0.36, 9.2], "100 to 120": [6.2, 0.057, 2.9, 0.2, 7.9], "120 to 140": [4.6, 0.029, 1.1, 0.13, 9.8], "140 to 160": [10.4, 0.039, 3.2, 0.21, 17.2], "160 to 180": [9.9, 0.038, 3.0, 0.21, 14.7], "180 to 200": [8.1, 0.038, 2.4, 0.17, 16.3], "200 to 220": [7.7, 0.025, 1.5, 0.14, 6.1], "220 to 240": [1.1, 0.008, 0.1, 0.05, 2.4], "240 to 260": [0.1, 0.001, 0.0, 0.02, 0.9]}}, "notes_on_the_results": {"remarks": ["4 of the 6 melts showed Bragg peaks at first, and ended amorphous only when cooled again, faster."]}, "run_times": ["r²SCAN+rVV10 relaxation, perturbation theory with a field and Allen–Feldman sums in our DFT code (98 atoms): 1,159 s on 16 vCPUs (AMD EPYC).", "r²SCAN+rVV10 relaxation, perturbation theory and Allen–Feldman sums in our DFT code, 5 runs (98 to 102 atoms): 963 to 3,911 s each on 16 vCPUs (AMD EPYC)."]}